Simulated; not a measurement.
{"formula": "CoP2", "space_group": "P2_1/c", "property": "a U for most anions' p and metals' d shells, and the gap", "method": {"name": "ACBN0, starting from the crystal as relaxed in r²SCAN", "program": "Octopus 16.4; Quantum ESPRESSO 7.5", "run_in": "PBEsol+U by ACBN0", "as_run": ["Octopus calculated a U, less its J, for each shell below, from its own orbitals and occupations by ACBN0, self-consistently in PBEsol, without spin or spin–orbit coupling and with no atom moved."], "by_quantity": ["band gap: PBEsol with ACBN0's U's"], "in_general": "ACBN0 gives most anions' p shells and most metals' filled or filling d shells a U, from their Hartree–Fock energy, self-consistently in PBEsol without spin–orbit coupling. Its orbitals aren't orthogonalised, which can change gaps by 1 eV. A magnet starts from its ground state's order, and its orbitals' states aren't searched. On 67 crystals, four magnetic, our tests missed measured gaps by 0.5 eV on average, and by up to 2.4. Octopus calculates the U's and the bands, and Quantum ESPRESSO checks the gap with the same U's. Our own scripts read the gaps from them."}, "notes": ["Octopus calculated a U, less its J, for each shell below, from its own orbitals and occupations by ACBN0, self-consistently in PBEsol, without spin or spin–orbit coupling and with no atom moved.", "The band edges were sought on the k-mesh, and at the ground state's own edges and nearest valleys."], "values": {"band_gap_by_ACBN0_in_eV": 0.31, "mean_U_of_the_most_electronegative_anion's_p_shell_by_ACBN0_in_eV": 3.2}, "structure": {"cell": {"a": 5.519, "b": 5.523, "c": 5.586, "beta": 114.34}, "sites": [["Co", "4e", 0.2279, 0.0019, 0.2123], ["P", "4e", 0.1607, 0.1279, 0.8187], ["P", "4e", 0.3424, 0.6262, 0.1327]], "relaxed_in": "r²SCAN", "starting_structure": "a measured one from the Crystallography Open Database"}, "notes_on_the_results": {"notes": ["Hubbard U: Co 3d 6.42, P1 3p 3.34 and P2 3p 3.13 eV. No other shell gets one. A state counts towards a U by its share on that shell, so the U is smaller, often by half, where the shell's band mixes with another.", "Band gap: those U's give 0.31 eV (Quantum ESPRESSO, which checks it, gives 0.33 eV). It is direct. In plain PBEsol, on the same structure, the gap is 0.47 eV."]}, "run_times": {"this_calculation": ["Octopus, PBEsol ACBN0 self-consistent DFT+U ground state with a second run without U (12 atoms, 4×4×4 k-mesh, 34×34×34 real-space grid): 16 min on 16 vCPUs (AMD EPYC)."]}}